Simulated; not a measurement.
{"formula": "CaSeO4", "space_group": "Cmce", "property": "band gap", "method": {"name": "HSE06, without phonons or spin–orbit coupling, but for the values that name the coupling", "program": "dft"}, "notes": ["HSE06's band edges were sought on its k-mesh, at points where the ground state's bands lie at or near their edges, and where its own levels pointed to a narrower gap. So a place that symmetry doesn't fix is usually taken from those bands, and is only rough.", "Coordinates of k are in the reciprocal axes of the conventional cell."], "values": {"band_gap_eV": 5.88, "gap_type": "indirect", "valence_top_at": "zone-boundary point k = (0, 1, 0)", "conduction_bottom_at": "Γ", "least_direct_gap_eV": 6.13, "least_direct_gap_at": "near k = (0, 0.17, 0)", "band_gap_with_spin_orbit_eV": 5.88}, "structure": {"cell": {"a": 7.204, "b": 14.416, "c": 6.376}, "sites": [["Ca", "8f", 0, 0.1247, 0.1203], ["Se", "8f", 0, 0.1233, 0.6165], ["O", "8f", 0, 0.0389, 0.7898], ["O", "8f", 0, 0.2184, 0.7589], ["O", "16g", 0.1786, 0.1192, 0.4563]], "relaxed_in": "r²SCAN", "starting_structure": "a calculated one from the Materials Project"}, "ground_state": {"method": "r²SCAN", "program": "dft", "energy_above_hull_meV_per_atom": 0, "band_gap_eV": 4.56, "magnetic_order": "none"}, "notes_on_the_results": {"notes": ["Spin–orbit coupling doesn't change the gap in r²SCAN on this structure, and so is taken not to change HSE06's."], "on_the_method": {"known_error": "In our tests on crystals other than halides to which it gave 4 to 6 eV, HSE06 missed 14 measured band gaps by 0.4 eV on average, nearly always too narrow, and 28 edges of absorption by as much, either way."}}, "run_times": {"this_property": ["HSE06 single point with band energies (24 atoms, 3×3×3 k-mesh, bands at 4 k-points): 2.1 min on 16 vCPUs (Intel Xeon).", "r²SCAN+SOC single point with band energies (24 atoms, 36 k-points, with a search for the band edges): 4.2 min on 16 vCPUs (AMD EPYC).", "Together these used 1.7 vCPU-hours.", "Of these, the runs added for a study of the band edges with spin–orbit coupling used 66 vCPU-minutes."]}}